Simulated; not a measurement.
{"formula": "MgGeN2", "space_group": "Pna2_1", "property": "barrier to an ion's migration", "of": {"ion": "Mg", "charge": 2, "mechanism": "vacancy", "path": "the easiest"}, "method": {"name": "r²SCAN in a supercell, on paths from nudged elastic bands in the learned potential PET-MAD", "program": "The DFT code, with UPET 0.3.1 and ASE 3.30 for the paths", "known_error": "For doubly charged ions in crystals without moments we have compared only four barriers with measurements, which plain r²SCAN missed by 0.1 to 0.3 eV, three of them too low."}, "notes": ["The barrier is the least energy, above the lowest form of one isolated vacancy, at which the hops that were found join into an endless path. The energy to make the vacancy, its binding to other defects, and zero-point motion are left out.", "The supercell has 64 atoms and repeats every 10.0 Å, with the crystal's lattice held. The vacancy is made by removing Mg²⁺, against a uniform background charge, so no polaron goes with it.", "The potential's own values and the size corrections come from structures that the learned potential PET-MAD relaxed and DFT didn't. The potential was trained on r²SCAN, and has no notion of charge.", "Each energy has its own size correction, for the strain between the defect and its periodic copies, which the potential finds in a cell of 256 atoms. By a sum over point charges, the charge's interaction with its copies makes the barrier too high by about 0.7 eV divided by the static permittivity, which wasn't calculated.", "Fixed settings of the search for hops, unless a run says otherwise: BFGS relaxes the defect's forms to 0.015 eV/Å or for 150 steps, whichever comes first. A band starts with 5 to 9 images between its ends, and has springs of 1 eV/Å² and the improved tangent. FIRE moves it to 0.3 eV/Å or for 25 steps, and then, with its top image climbing and looser limits for the others, to 0.04 eV/Å or for 80 steps. A band that passes a resting place is split there. A top image that hasn't settled is then moved on its own, by BFGS. A hop is given up if its ends relax to other places, if over 0.12 eV/Å is left on its top image, or if an atom jumps over 2.2 Å between images. In a larger cell BFGS relaxes each form and saddle to 0.01 eV/Å or for 110 steps, with a saddle kept from moving along its band. Any band still running 120 minutes into the search is stopped, and so is any relaxation at 180 minutes.", "Fixed settings of DFT's correction of a hop: it takes up to 10 quasi-Newton steps, which start from the potential's force constants and move no atom over 0.2 Å. They end once the next is predicted to change the energy by under 0.02 eV, or 0.06 after the last that is allowed, and that change is added. A saddle whose first forces reach 0.15 eV/Å (rms) is also tested by a step off it, if any step is left.", "The remaining notes are on the crystal's structure and ground state.", "The gap in r²SCAN is typically 20 to 30% too narrow, by our tests."], "caution": "Some of these results are doubtful; see the notes after them.", "structure": {"cell": {"a": 5.497, "b": 6.606, "c": 5.171}, "sites": [["Mg", "4a", 0.0849, 0.1234, 0], ["Ge", "4a", 0.0736, 0.6258, 0.0078], ["N", "4a", 0.0598, 0.6066, 0.3673], ["N", "4a", 0.1006, 0.1439, 0.406]], "relaxed_in": "r²SCAN", "starting_structure": "a calculated one from the Materials Project"}, "values": {"barrier_eV": 0.85, "path_crosses_the_crystal": "along a", "hops_calculated_in_DFT": [{"between": "two Mg sites", "length_Å": 3.22, "direction": "along ⟨210⟩", "saddle_above_the_lowest_form_eV": 0.85}], "neighbours_of_the_moving_ion": {"at_the_limiting_saddle": "3 N at 1.95 to 2.13 Å and 3 Ge at 2.68 to 3.04 Å", "nearest_other_atom_there": "N at 2.69 Å", "nearest_N_there_had_they_not_moved": "1.81 to 2.18 Å", "nearest_N_when_it_is_on_its_lattice_site": "4 at 2.07 to 2.11 Å"}, "size_correction_in_the_barrier_eV": -0.04, "by_the_learned_potential_alone": {"barrier_eV": 0.83, "energies_along_the_limiting_hop_without_size_correction_eV": [0.0, 0.54, 0.84, 0.83, 0.87, 0.47, 0.01], "limiting_hop_bows_by_Å": 0.5}}, "ground_state": {"method": "r²SCAN", "program": "dft", "energy_above_hull_meV_per_atom": 0, "magnetic_order": "none"}, "notes_on_the_results": {"notes": ["On the potential's vacancy and saddle, r²SCAN found forces of 0.11 eV/Å (rms). Relaxing them in r²SCAN moved atoms by up to 0.09 Å. That took 1 step for the vacancy and 1 step for the saddle.", "Joining hops into one network in all three directions takes 1.37 eV, by a calculation that rests partly on structures which only the potential relaxed.", "In the supercell the potential has 0.87 eV for the saddle that limits its own easiest path, and on the same structures, with no atom moved, a second potential, PET-OMat, has 0.89 eV.", "The search follows a limited number of forms and hops, and can miss a lower path. Of 4 candidate hops, 2 were followed to a saddle.", "The remaining notes are on the crystal's structure and ground state.", "An estimate puts this formula's other structure higher. It rests on a stored DFT result in the DFT code's r²SCAN+rVV10, shifted by a fit to the scale of the DFT code's r²SCAN. Only the shift depends on a structure that a learned potential relaxed."]}, "run_times": {"this_property": ["The learned potential PET-MAD, relaxations and nudged elastic bands for a vacancy's hops (63 atoms, at least 2 paths, minima and saddles relaxed again with 255 atoms): 2.7 min on 16 vCPUs (AMD EPYC).", "The learned potential PET-MAD, finite-difference Hessian to precondition DFT's steps, 2 runs (63 atoms): 39 to 40 s each on 4 vCPUs (AMD EPYC).", "r²SCAN single point, 4 runs (63 atoms, 1 k-point, charged cell): 10 to 11 s each on 4 vCPUs (AMD EPYC), summing to 42 s.", "Together these used 52 vCPU-minutes."]}}